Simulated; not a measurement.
{"formula": "Sr2CuNpO6", "space_group": "C2/m", "property": "Mössbauer parameters", "of": {"nucleus": "237Np"}, "method": {"name": "r²SCAN", "program": "dft", "known_error": "In our tests its isomer shifts missed 6 measured ones by 6 mm/s on average, of a range of 92."}, "notes": ["The parameters are for atoms at rest. They are calculated with harder PAW data than usual. Velocities are for the γ ray of 59.54 keV. They are calculated without the U, on the structure and in the magnetic order that r²SCAN+U gave. The coupling is eQVzz, for the ground level's tabulated quadrupole moment Q of +3886 mb (Stone, IAEA, INDC(NDS)-0833, 2021).", "The isomer shift is against NpAl₂, from the density at the nucleus by a straight line that is fitted to the measured shifts of 6 sites. So few sites, of which only one is in a metal, make the known error itself unsure. The one of Np(VI) was missed by 16 mm/s when it was left out of the fit. We haven't compared this nucleus's calculated couplings with measured ones.", "Spin–orbit coupling is left out, which can move the gradients at and beside Np. In our tests it moved some heavy elements' by next to nothing, and Bi's in Bi₂Se₃ by over half.", "The gradients are those of the magnetic state, whose order, uneven filling of the orbitals or slight distortion can give a site a gradient or an asymmetry that the structure's symmetry forbids.", "The line was fitted to shifts from −57 to +35 mm/s, so one outside that range may be further off.", "The remaining notes are on the crystal's structure and ground state.", "A partly filled 5f shell has several states in r²SCAN, and a calculation can end in one that is up to 0.1 eV per atom above the lowest, with another gap and another ranking of the magnetic orders.", "The ground state's moments on neptunium are the spins alone, without the orbital moments that spin–orbit coupling brings. The real moments on neptunium, and their order, may be quite different, or they may vanish.", "r²SCAN puts the filled 5f levels of neptunium too high and the empty ones too low, so the real gap may be much wider than r²SCAN's, as it was by 1.5 to 2 eV in our tests of three dioxides.", "With spin–orbit coupling a gap in r²SCAN+U is usually too narrow, so it needn't be nearer the real one than the gap without.", "r²SCAN+U can choose the wrong magnetic order, or give one to a crystal that really has none."], "caution": "The crystal's structure or ground state is in some doubt; see the notes after the results.", "structure": {"cell": {"a": 10.209, "b": 5.606, "c": 5.691, "beta": 122.01}, "sites": [["Sr", "4i", 0.2552, 0, 0.777], ["Cu", "2a", 0, 0, 0], ["Np", "2d", 0, 0.5, 0.5], ["O", "4i", 0.2765, 0, 0.3617], ["O", "8j", 0.0458, 0.2434, 0.803]], "relaxed_in": "r²SCAN+U (U = 3 eV on Cu)", "starting_structure": "a calculated one from the Alexandria database"}, "values": {"sites": {"Np": {"isomer_shift_mm_per_s": -61, "quadrupole_coupling_mm_per_s": null}}}, "ground_state": {"method": "r²SCAN+U", "program": "dft", "energy_above_hull_meV_per_atom": 29, "magnetic_order": "antiferromagnetic"}, "notes_on_the_results": {"notes": ["At Np the calculation gives a quadrupole coupling eQVzz of −46.93 mm/s, from Vzz = −24.0 at 88° to its shortest bond (to O) and η = 0.81, with Vzz in 10²¹ V/m².", "No quadrupole coupling is given as a value, since the f shell may be partly filled, and this calculation can't be relied on for which of its orbitals are filled.", "No hyperfine field is given, since at Np it usually comes mostly from the 5f electrons' orbital moment, which needs spin–orbit coupling.", "The remaining notes are on the crystal's structure and ground state.", "The electrons with a U may settle in several states, and this is the lowest that a search found in this cell."]}, "run_times": {"this_property": ["r²SCAN single point (20 atoms, 36 k-points, spin-polarised): 63 s on 4 vCPUs (Intel Xeon).", "r²SCAN single point (20 atoms, 150 k-points, spin-polarised): 55 s on 16 vCPUs (Intel Xeon).", "r²SCAN single point with electric field gradients (20 atoms, 150 k-points, spin-polarised, 800 eV cutoff): 2.5 min on 16 vCPUs (Intel Xeon).", "Together these used 59 vCPU-minutes."]}}